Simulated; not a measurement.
{"formula": "SrPb2SnBr8", "space_group": "P2/m", "property": "Bader charges", "method": {"name": "r²SCAN+rVV10, with Bader's analysis of the density", "program": "our DFT code", "known_error": "In our tests on over 100 crystals, our DFT code's and VASP's mean charges of an element differed by 0.01 e in the median, and by about 0.3 e at most, in perchlorates, where our DFT code's match a calculation with all the electrons."}, "notes": ["Sites are numbered by element in the order of the structure's list, and are given only where an element's atoms differ by 0.05 e or more.", "A Bader charge is not an oxidation state: in a salt it's usually smaller, and in an alloy it also counts how the atoms share the space.", "Our own script averages the atoms' charges, and gives any maximum of the density on a bond between two like atoms of a non-metal or metalloid to those atoms.", "The values leave out spin–orbit coupling.", "The remaining notes are on the crystal's structure and ground state.", "Without spin–orbit coupling, the gap in r²SCAN+rVV10 of a halide of Tl or Pb is typically about 10% too narrow.", "With spin–orbit coupling a gap in r²SCAN+rVV10 is usually too narrow, so it needn't be nearer the real one than the gap without."], "values": {"mean_charges_e": {"Sr": 1.6, "Pb": 1.23, "Sn": 1.23, "Br": -0.66}, "charges_of_unlike_sites_e": {"Br1": -0.68, "Br2": -0.61, "Br3": -0.67}, "mean_basin_volumes_Å3": {"Sr": 19.7, "Pb": 25.4, "Sn": 23.5, "Br": 41.3}}, "structure": {"cell": {"a": 6.804, "b": 8.979, "c": 7.061, "beta": 90.19}, "sites": [["Sr", "1a", 0, 0, 0], ["Pb", "2l", 0.5, 0.2529, 0.5], ["Sn", "1b", 0, 0.5, 0], ["Br", "2m", 0.2473, 0, 0.643], ["Br", "2n", 0.2423, 0.5, 0.6509], ["Br", "4o", 0.2518, 0.2554, 0.1444]], "relaxed_in": "r²SCAN+rVV10", "starting_structure": "a calculated one from the Alexandria database"}, "ground_state": {"method": "r²SCAN+rVV10", "program": "our DFT code", "energy_above_hull_meV_per_atom": 51, "magnetic_order": "none"}, "run_times": {"this_property": ["Our DFT code, r²SCAN+rVV10 single point with Bader charges (12 atoms, 96 k-points): 18 s on 16 vCPUs (Intel Xeon)."]}}